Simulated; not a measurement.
{"formula": "LaCoSi3", "space_group": "Cmmm", "property": "Bader charges", "method": {"name": "r²SCAN, with Bader's analysis of the density", "program": "our DFT code", "known_error": "In our tests on over 100 crystals, our DFT code's and VASP's mean charges of an element differed by 0.01 e in the median, and by about 0.3 e at most, in perchlorates, where our DFT code's match a calculation with all the electrons."}, "notes": ["Sites are numbered by element in the order of the structure's list, and are given only where an element's atoms differ by 0.05 e or more.", "A Bader charge is not an oxidation state: in a salt it's usually smaller, and in an alloy it also counts how the atoms share the space.", "Our own script averages the atoms' charges, and gives any maximum of the density on a bond between two like atoms of a non-metal or metalloid to those atoms.", "Electrons between the atoms, as in an electride, count as an atom's unless the density has a maximum there.", "The remaining notes are on the crystal's structure and ground state.", "r²SCAN puts the magnetic metals Cr, Fe and Co too low in energy beside many of their compounds, so one that has been made can seem unstable, most of all where that element is among its competing phases."], "caution": "The crystal's structure or ground state is in some doubt; see the notes after the results.", "structure": {"cell": {"a": 4.057, "b": 21.3, "c": 4.145}, "sites": [["La", "4i", 0, 0.1677, 0], ["Co", "4j", 0, 0.3949, 0.5], ["Si", "4i", 0, 0.4447, 0], ["Si", "4j", 0, 0.0555, 0.5], ["Si", "4j", 0, 0.2847, 0.5]], "relaxed_in": "r²SCAN", "starting_structure": "a guess, made by putting other elements into a structure that a learned potential had relaxed, and scaling its cell"}, "values": {"mean_charges_e": {"La": 1.45, "Co": -0.73, "Si": -0.24}, "charges_of_unlike_sites_e": {"Si1": -0.01, "Si2": 0.05, "Si3": -0.75}, "mean_basin_volumes_Å3": {"La": 20.2, "Co": 14.8, "Si": 18.2}}, "ground_state": {"method": "r²SCAN", "program": "our DFT code", "energy_above_hull_meV_per_atom": 102, "magnetic_order": "antiferromagnetic", "kind_of_order_is_decided_in_this_method": false}, "notes_on_the_results": {"notes": ["The remaining notes are on the crystal's structure and ground state.", "The crystal lies 102 meV per atom above another structure of this formula, one from the Materials Project in space group I4mm.", "The magnetic order is undecided, since the lowest states are too close to rank with confidence. DFT often gives a metal weak moments that the real one lacks, so this one's may not be real."]}, "run_times": {"this_property": ["Our DFT code, r²SCAN single point with Bader charges (20 atoms, 240 k-points, spin-polarised): 90 s on 16 vCPUs (Intel Xeon)."]}}